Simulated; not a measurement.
{"step": "AlHF* → AlF* + H*", "face": "CoAl(110)", "about": "Part of a network of reactions for the thermal atomic layer deposition of CoAl on itself. The slab was cut from the crystal at rev-vdW-DF2's lattice (a = 2.839 Å), and is 6.2 Å thick, with its lowest 50% of atoms held and Al and Co outermost. It's the face that NiAl and RhAl have lowest in rev-vdW-DF2, and its surface energy is 5% above that of CoAl's own lowest, (210), at the middle of the film's range of chemical potentials. In rev-vdW-DF2's tests of this slab with Cl, CO and an adatom, a finer k-mesh than the energies' moved an energy of adsorption by up to 0.02 eV (0.8%), a wider cell (where the site was the same) by 0.006 eV (0.3%), and more held layers by 0.04 eV (1.9%), where the percentages are of those energies' mean size. The clean slab has no moment in rev-vdW-DF2, but r²SCAN+rVV10 has a magnetic state that is 41 meV an atom lower, which isn't used.", "method": "Plane-wave PAW DFT in our DFT code. rev-vdW-DF2 made the structures and vibrations, from starts that learned potentials proposed, and r²SCAN+rVV10, optB88-vdW and RPBE are single points on those structures. optB88-vdW is close kin to rev-vdW-DF2, so their agreement shows little, and RPBE has no dispersion, so it binds large fragments too weakly. A star marks what is adsorbed. Each fragment is alone in its cell on a clean face, where a film that grows is crowded and rough. Energies are electronic, with no zero-point energy unless they say so. The slab is Al32Co32, with its lowest 32 atoms held, in a cell of 0.91 nm² by 22.5 Å, with a dipole correction. Its k-mesh is 2×2 shifted for structures and 3×3 shifted for energies, which are extrapolated from a Gaussian smearing of 0.2 eV. Each energy had a search for lower electronic states. rev-vdW-DF2's also tested for a magnet, and the other methods have spin only where it found one. Wavenumbers are with the slab held still, so by the reduced mass the stretch of a bond to one of its atoms is too low, by up to about half where that atom is much the lighter. Reactants and products are each at their lowest found, and apart, from runs that aren't among those timed here. Atoms count as bonded within 1.22 times the sum of their covalent radii plus 0.1 Å, and hollows of different stacking aren't told apart.", "search": "The learned potential PET-MAD began 18 scans and 40 guesses with the bonds half made, and refined the lowest, which it also tried at 24 other places. Another learned potential climbed from 32 copies of the lowest tops. DFT tried 1 of the lowest paths, and a lower one may exist. Moves between sites and conformers are taken to be faster than the step. One calculator jumped between all these structures, which is the likely cause of any warning on its trajectory's energy.", "known_errors": ["Against 15 barriers of small molecules on Ru, Rh, Ir and NiAl, derived from measurements (three are those of functionals that match molecular beams, one of them RPBE), the mean absolute error was 0.41 eV (46% of the mean size) in rev-vdW-DF2, 0.50 (55%) in r²SCAN+rVV10, 0.35 (39%) in optB88-vdW and 0.16 (18%) in RPBE. On average rev-vdW-DF2 put the 7 from the gas 0.56 eV (77%) too low, the 5 splittings on the surface 0.29 eV (31%) too low and the 3 recombinations 0.28 eV (22%) too high. In rev-vdW-DF2, 29 differences between them of over 0.2 eV (0.87 on average) were 58% off, and 86% had the right sign. So rev-vdW-DF2 missed our pass mark (0.2 eV and 25%, with differences under 50% off and 85% right in sign). RPBE met it. Trends between faces are barely tested. No measured case had a halogen, a precursor or a large ligand, or was on Mo or a silicide.", "In all 26 whole reactions that were checked against tabulated enthalpies (of metal halides, carbonyls and RuO₄), all four methods put the way from the gaseous precursor to the film too far uphill, by a mean 1.6 to 1.9 eV a molecule (47% to 57% of the mean size). Their spread doesn't show this error, and how it's shared among the steps is unknown.", "A random 162 steps were searched again on PET-MAD alone, about three times as hard and from another seed. In rev-vdW-DF2 its top was over 0.1 eV lower (about 14% of a typical barrier) in 24, and that much higher in 11. Only 10 of the lower ones were converged saddles that lead to the products, and those were at most 0.5 eV lower.", "As a test of the program alone, VASP made r²SCAN+rVV10 single points on the same structures for 1099 steps of smaller fragments without spin. Its barriers differed from our DFT code's by a mean 0.004 eV (0.6% of their mean size), and by at most 0.03."], "outcome": "The top is a saddle that was converged on DFT's forces, with a negative curvature along its mode. DFT relaxations from its two sides gave the structures before and after it. Those could stop at 0.05 eV/Å, so either may be a shelf and no true minimum.", "top_above_the_reactants_eV": {"rev-vdW-DF2": 0.01, "r²SCAN+rVV10": 0.02, "optB88-vdW": 0.02, "RPBE": 0.01, "range": "0.01 eV, of values near zero (0.01 eV without RPBE)"}, "reaction_energy_eV": {"rev-vdW-DF2": -0.17, "r²SCAN+rVV10": -0.13, "optB88-vdW": -0.15, "RPBE": -0.15, "range": "0.04 eV, 27% of their mean size (0.04 eV without RPBE)", "signs": "agree"}, "rates": {"about": "By transition-state theory, at kT/h over the highest in free energy of the top and the two sides, with no tunnelling, diffusion or count of equivalent paths. Where two fragments meet, a constant is per site, and is to be multiplied by both coverages. The adsorbate's atoms vibrate harmonically on a rigid slab, with imaginary modes and those under 50 cm⁻¹ raised to that, which understates the entropy of what is loosely bound.", "°C": [200, 300, 400], "forward": "In every method its free energy only falls, so it's at the theory's ceiling of kT/h, about 1e13 per s.", "backward": {"rev-vdW-DF2_zero_point_change_to_the_top_eV": -0.03, "rev-vdW-DF2_prefactor_over_the_top_at_300_°C_per_s": "1.1e+13", "log10_rate_constant_per_s": {"rev-vdW-DF2": [11.1, 11.5, 11.9], "r²SCAN+rVV10": [11.5, 11.9, 12.2], "optB88-vdW": [11.3, 11.7, 12.0], "RPBE": [11.3, 11.7, 12.0], "range": [0.4, 0.4, 0.3], "range_without_RPBE": [0.4, 0.4, 0.3]}}}, "in_rev-vdW-DF2": {"apart": {"AlHF*": "Al to 2 Al and 2 Co; H to 1 Co", "AlF*": "Al to 2 Al and 2 Co", "H*": "H to 2 Co"}, "along_the_path": {"before": {"eV_against_the_top_on_the_structures_mesh": -0.01, "parting_Al1–H3_Å": 2.02, "bonded": "Al to 2 Al and 2 Co; H to 1 Co"}, "top": {"eV_against_the_top_on_the_structures_mesh": 0.0, "parting_Al1–H3_Å": 2.24, "bonded": "Al to 2 Al and 2 Co; H to 1 Co"}, "after": {"eV_against_the_top_on_the_structures_mesh": -0.17, "parting_Al1–H3_Å": 3.01, "bonded": "Al to 2 Al and 2 Co; H to 2 Co"}}, "at_the_top": {"bonds_to_the_slab_Å": {"Al1–Co(s)": [2.32, 2.35], "Al1–Al(s)": [2.77, 2.78], "H3–Co(s)": [1.53]}, "own_bonds_Å": {"Al1–F2": 1.66}, "bader_charge_e": 0.57, "bader_charges_e": {"Al1": 1.72, "F2": -0.87, "H3": -0.28}, "work_function_eV": {"clean": 5.0, "with_it": 5.42}, "d_band_centre_of_the_bonded_atoms_when_clean_eV": -0.72, "largest_move_of_a_slab_atom_Å": 0.13, "wavenumbers_cm-1": "310i 69 95 167 195 215 246 831 1767", "structure_Å": "Al1 0.00 0.00 1.74; F2 0.04 0.09 3.40; H3 1.13 1.88 1.27; Al(s) -1.69 1.22 -0.09; Al(s) 1.71 -1.18 -0.08; Co(s) 0.86 1.21 -0.08; Co(s) -0.78 -1.10 -0.14"}}, "run_times": ["a search for a fragment's poses with the learned potential PET-MAD (67 atoms): 190 s on 16 vCPUs (Intel Xeon).", "a search for a step's saddles with the learned potential PET-MAD (67 atoms): 396 s on 16 vCPUs (AMD EPYC).", "rev-vdW-DF2 search for a saddle and its ends in our DFT code, with the learned potential PET-MAD choosing the steps (67 atoms): 235 s on 16 vCPUs (Intel Xeon).", "rev-vdW-DF2 relaxation of a slab in our DFT code (64 atoms): 17 s on 16 vCPUs (AMD EPYC).", "rev-vdW-DF2 single point on a slab in our DFT code, with a search for lower electronic states, 3 runs (64 to 67 atoms): 11 to 413 s each on 16 vCPUs (AMD EPYC, Intel Xeon).", "r²SCAN+rVV10 single point on a slab in our DFT code, with a search for lower electronic states, 2 runs (64 to 67 atoms): 62 to 73 s each on 16 vCPUs (AMD EPYC).", "optB88-vdW single point on a slab in our DFT code, with a search for lower electronic states, 2 runs (64 to 67 atoms): 23 s each on 16 vCPUs (AMD EPYC).", "RPBE single point on a slab in our DFT code, with a search for lower electronic states, 2 runs (64 to 67 atoms): 15 to 41 s each on 16 vCPUs (AMD EPYC).", "searches for saddles and their ends with a learned potential, and not DFT (67 atoms): 13 s on one shared H100.", "rev-vdW-DF2 force constants of an adsorbate by finite differences in our DFT code (67 atoms): 245 s on 16 vCPUs (Intel Xeon)."]}